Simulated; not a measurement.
{"formula": "Sr3IO6", "space_group": "R-3", "property": "refractive index and optical absorption", "method": {"name": "r²SCAN by independent particles, moved to HSE06's gap, without excitons, local fields, phonons or spin–orbit coupling", "program": "dft", "known_error": "In our tests on 54 crystals with direct gaps over 1.2 eV, it missed the refractive index measured below the gap by 3% on average, while Abbe numbers were about a quarter too high, and absorption near the edge was often only half the measured."}, "notes": ["If p, d or f levels of I form a band edge, spin–orbit coupling mixes them, which can brighten a weak or forbidden transition, though not one that parity forbids, and can shrink the spread between polarisations.", "The onsets share the error of HSE06's gap. In our tests on 150 semiconductors to which it gave 1 to 4 eV, HSE06 missed the measured gap by 0.3 eV on average, and was up to about 1 eV too narrow in ionic ones.", "Coordinates of k are in the reciprocal axes of the conventional cell.", "The remaining notes are on the crystal's structure and ground state.", "The gap in r²SCAN is typically 20 to 30% too narrow, by our tests."], "structure": {"cell": {"a": 9.966, "c": 11.683}, "sites": [["Sr", "18f", 0.0397, 0.2737, 0.2093], ["I", "3a", 0, 0, 0], ["I", "3b", 0, 0, 0.5], ["O", "18f", 0.0244, 0.1645, 0.9046], ["O", "18f", 0.0275, 0.195, 0.4059]], "relaxed_in": "r²SCAN", "starting_structure": "a calculated one from the Alexandria database"}, "values": {"refractive_index_at_long_wavelengths": 1.95, "electronic_permittivity": 3.81, "refractive_index_at_589_nm": 2.06, "refractive_index_at_589_nm_by_polarisation": {"across c": 2.08, "along c": 2.0}, "birefringence_at_long_wavelengths": 0.046, "birefringence_at_589_nm": 0.079, "abbe_number": null, "onset_of_direct_absorption_at_1_per_μm_eV": 2.41, "onset_above_band_gap_eV": 0.52, "onset_of_direct_absorption_at_10_per_μm_eV": 3.65, "direct_absorption_at_589_nm_per_μm": 0, "efficiency_of_an_ideal_solar_cell_0.5_μm_thick_by_direct_absorption_percent": 4.8}, "ground_state": {"method": "r²SCAN", "program": "dft", "energy_above_hull_meV_per_atom": 96, "magnetic_order": "none"}, "notes_on_the_results": {"notes": ["Every transition is moved up by 0.72 eV, which makes the least direct gap 2.41 eV, as in HSE06. The band gap in HSE06 is 1.90 eV, and without phonons nothing is absorbed between the two.", "The transition across r²SCAN's least direct gap, at a point near k = (0.1, 0.1, 0), is weak: its Kane energy 2|p|²/m is 0.06 eV, as a mean over polarisations (0.08 across c and 0.00 along c). The first transition at that point whose mean Kane energy is 1 eV or more lies 2.47 eV higher.", "Some polarisation reaches 1 per μm at 2.41 eV, and at 2.52 eV all of them do, a spread of 0.11 eV. By axis, it is first reached at 2.41 eV across c and 2.52 eV along c.", "Up to 9 eV, the mean ε₂, smoothed by 0.1 eV, has 5 peaks, of which the lowest in energy and the most prominent are 0.82 at 2.5 eV, 4.9 at 4.6 eV, 5.0 at 6.6 eV and 5.4 at 7.4 eV.", "The mean index doesn't rise from 656 nm to 486, where it is 2.02 and 1.88, so it has no Abbe number.", "Sunlight (AM1.5G) offers 17.1 mA/cm² above the band gap of 1.90 eV, of which a film 500 nm thick on a mirror, with no reflection at its front, absorbs 3.3 by direct transitions. With only the radiative loss of a perfect absorber with that gap, a film's efficiency would be 4.8%. With so indirect a gap a real film also absorbs with a phonon's help, as silicon does, and could be far more efficient."]}, "run_times": {"this_property": ["HSE06 single point with band energies (20 atoms, 54 k-points, bands at 3 k-points): 60 s on 16 vCPUs (Intel Xeon).", "r²SCAN single point with independent-particle optics (20 atoms, 54 k-points, 181 bands, k·p interpolation between the k-points): 74 s on 4 vCPUs (Intel Xeon).", "r²SCAN single point with independent-particle optics (20 atoms, 54 k-points, 1 k-point for the optics, 61 empty bands): 29 s on 4 vCPUs (Intel Xeon).", "Together these used 23 vCPU-minutes."]}}